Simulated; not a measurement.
{"formula": "Ca3Tl2Pb", "space_group": "Cmmm", "property": "optical response and colour of a metal", "method": {"name": "r²SCAN", "program": "dft", "known_error": "In our tests on 21 metals, its reflectance near 633 nm missed the measured one by 4 percentage points in the median, but by 19 to 28 in copper, TiN and AuAl₂, and in an earlier test by 38 in VN."}, "notes": ["The spectrum is that of independent particles, without local fields or spin–orbit coupling. The free electrons' damping isn't calculated, but taken as 0.1 eV. The transitions between bands are smeared by 0.1 eV, and their lifetimes, which would smooth peaks and dips, are left out.", "A reflectance is a flat surface's at normal incidence, and the colour is that of its mirror reflection in daylight. They and ε are means over polarisations. The film is free-standing and has that mean ε, and the sunlight is AM1.5G. The sphere is far smaller than the wavelength, and a value for a range is a mean over photon energy. The dip is the lowest clear local minimum from 390 to 750 nm, and its place is only rough.", "The lowest plasmon is taken as the first energy at which ε₁ rises through zero with an ε₂ under 2, or under 5 if that zero is sharp. The strongest peak of energy loss can lie far higher. Over 8 eV ε₁ often grazes zero, so the plasmon can be many eV wide, and another zero could have counted. Its energy hasn't been tested against measurement."], "values": {"unscreened_plasma_energy_of_free_electrons_eV": 5.36, "least_unscreened_plasma_energy_over_polarisations_eV": 4.73, "polarisation_of_plasmon_and_onset": "along c", "lowest_plasmon_eV": 10.66, "interband_onset_eV": null, "reflectance_percent": {"450 nm": 44, "550 nm": 65, "633 nm": 77, "650 nm": 78}, "permittivity_at_633_nm": {"ε1": -11, "ε2": 6.6}, "dip_in_reflectance": {"wavelength_nm": 440, "reflectance_percent": 44}, "interband_ε2": {"0.5 eV": 116, "0.75 eV": 51, "1 eV": 30, "1.25 eV": 19, "1.5 eV": 12, "2 eV": 6.0, "3 eV": 7.6, "5 eV": 5.7}, "plasmonic_quality_−ε1/ε2_at_633_nm": 1.7, "colour_CIELAB": {"L*": 85, "a*": 3, "b*": 18, "C*": 18}, "sunlight_absorbed_by_an_opaque_piece_percent": 27, "daylight_through_a_10_nm_film_percent": 49, "width_of_hyperbolic_range_eV": 0.0, "absorption_of_a_small_sphere_in_water_um2_per_um3": {"400 to 700 nm": 33, "700 to 1350 nm": 3.2}, "mean_interband_ε2_from_800_to_2500_nm": 40}, "structure": {"cell": {"a": 5.535, "b": 16.753, "c": 3.772}, "sites": [["Ca", "2a", 0, 0, 0], ["Ca", "4i", 0, 0.3349, 0], ["Tl", "4j", 0, 0.1735, 0.5], ["Pb", "2c", 0.5, 0, 0.5]], "relaxed_in": "r²SCAN", "starting_structure": "a calculated one from the Alexandria database"}, "ground_state": {"method": "r²SCAN", "program": "dft", "energy_above_hull_meV_per_atom": 4, "magnetic_order": "none"}, "notes_on_the_results": {"notes": ["The free electrons' plasma energy is 5.36 eV (4.8 along a, 4.7 along b and 6.3 along c). The plasmon is given for light polarised along c, where the crystal conducts best. With the transitions between bands, the lowest plasmon lies at 10.66 eV, where that polarisation's ε₁ rises through zero and ε₂, with the free electrons' part, is 0.50.", "Up to 8 eV, the mean ε₂ of the transitions between bands has local peaks of 7.7 at 3.0 eV and 2.4 at 7.4 eV. For light polarised along c, the ε₂ of the transitions between bands is already over 1 at 0.3 eV, the lowest energy that is looked at, so no onset is given. A clear window, in which it stays under 1 just above the plasmon, is looked for only where the plasmon lies under 5 eV.", "At 633 nm, depending on the polarisation, it reflects 74% along a, 74% along b and 82% along c, a contrast of 8 points.", "Between 0.5 and 5 eV, a small sphere of it in water absorbs with its most prominent peak at 2.64 eV, where its cross-section for each volume is 47 μm² per μm³ and ε is −3.2 + 4.9i for the polarisation that absorbs most. By 5 eV that cross-section has risen further, to 88. The sphere's plasmon needs ε₁ near −3.5 and a small ε₂."]}, "run_times": {"this_property": ["r²SCAN single point with independent-particle optics (6 atoms, 336 k-points, 168-point k-mesh for the optics, 100 bands, k·p interpolation between the k-points): 64 s on 4 vCPUs (Intel Xeon)."]}}